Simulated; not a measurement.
{"formula": "MgPt(BO3)2", "space_group": "R-3", "property": "relaxed structure and formation energy", "method": {"name": "r²SCAN", "program": "our DFT code", "known_error": "On oxides and halides in our tests, it missed measured formation enthalpies by 0.07 eV per atom and volumes by 1% on average. Its competing phases and elements may have used any of our builds. Put on one zero, their energies agreed within 0.13 meV per atom in nine of ten, but about one magnetic run in fifty ended in another state."}, "notes": ["A learned potential took the relaxation's first steps, and DFT finished it. No distortion of lower symmetry was looked for, except any that an order of spins or orbitals brings, so the crystal may be unstable against one.", "The values with spin–orbit coupling rest on a further run, with no atom moved. All the others leave it out. In our tests on six compounds, our DFT code and VASP differed by 0.01 eV per atom on average in the coupling's effect on the formation energy.", "The hull is built from a list of measured and predicted phases of these elements, in the same method. Most of those were relaxed by a learned potential and then loosely by DFT, which in a few left the potential's cell as it was.", "In our tests the cohesive energies of 22 transition metals missed by 0.4 eV per atom on average, and a compound carries its elements' errors in proportion.", "Our list of phases has no other structure of this formula, so none was compared.", "In our tests on compounds of Rh, Ir, Pd, Pt or Au with oxygen or a halogen, the gap in r²SCAN was typically 30 to 50% narrower than HSE06's, which may itself be too wide."], "values": {"formation_energy_eV_per_atom": -2.126, "energy_above_hull_meV_per_atom": 1, "cohesive_energy_eV_per_atom": 5.81, "band_gap_eV": 2.75, "gap_is_direct": false, "least_direct_gap_eV": 2.87, "density_g_per_cm3": 6.07, "volume_Å3_per_atom": 9.22, "magnetic_order": "none", "formation_energy_with_spin_orbit_eV_per_atom": -2.136, "band_gap_with_spin_orbit_eV": 2.78, "least_direct_gap_with_spin_orbit_eV": 2.89, "dimensions_of_bonding": 3, "is_polar": false, "nearest_neighbours_Å": {"B–O": 1.37, "Pt–O": 2.02, "Mg–O": 2.1}, "neighbours": {"Mg": "6 O at 2.10 Å [MgO₆ octahedron]", "Pt": "6 O at 2.02 Å [PtO₆ octahedron]", "B": "3 O at 1.37 Å", "O": "1 B at 1.37 Å, 1 Pt at 2.02 Å and 1 Mg at 2.10 Å"}, "shortest_distances_of_other_pairs_Å": {"Mg–Pt": 3.64}, "lowest_mixture_of_other_formulas": [{"formula": "MgB4O7", "space_group": "Pbca", "share_of_atoms": 0.48, "formation_energy_eV_per_atom": -2.694, "structure_is_from": "the Materials Project"}, {"formula": "Mg3PtO2(BO3)2", "space_group": "C2/m", "share_of_atoms": 0.28, "formation_energy_eV_per_atom": -2.442, "structure_is_from": "OQMD"}, {"formula": "PtO2", "space_group": "Pnnm", "share_of_atoms": 0.24, "formation_energy_eV_per_atom": -0.625, "structure_is_from": "the Materials Project"}], "energy_above_that_mixture_meV_per_atom": 1}, "structure": {"cell": {"a": 4.661, "c": 14.709}, "sites": [["Mg", "3a", 0, 0, 0], ["Pt", "3b", 0, 0, 0.5], ["B", "6c", 0, 0, 0.2441], ["O", "18f", 0.0046, 0.2971, 0.2469]], "relaxed_in": "r²SCAN", "before_relaxation": {"source": "a calculated one, made by putting other elements into a structure from the Materials Project or the Crystallography Open Database and relaxing it with the learned potential PET-OMat", "space_group": "R-3", "cell": {"a": 4.709, "c": 14.883}, "sites": [["Mg", "3a", 0, 0, 0], ["Pt", "3b", 0, 0, 0.5], ["B", "6c", 0, 0, 0.2432], ["O", "18f", 0.0041, 0.296, 0.2465]]}}, "notes_on_the_results": {"notes": ["Through its 6 O, Mg shares corners with 6 Pt and 6 B. Through its 6 O, Pt shares corners with 6 Mg and 6 B. Through its 3 O, B shares corners with 3 Mg and 3 Pt.", "The formation energy is relative to hcp Mg, fcc Pt, α-rhombohedral B and O₂ molecules.", "No moments survive from a start with parallel spins.", "The band gap is indirect, from a point near k = (0.48, −0.07, 0.61) to a point near k = (0.09, 0.29, 0.33). The least direct gap lies at a point near k = (0.44, −0.11, 0.54). Here k is in the reciprocal axes of the conventional cell."]}, "run_times": {"relaxation_and_ground_state": ["The learned potential PET-MAD, first guess at the structure, which DFT may not use (10 atoms): 15 s on 4 vCPUs (AMD EPYC).", "Our DFT code, r²SCAN single point, 3 runs (10 atoms): from 5 s (100 k-points, spin-polarised) to 8 s (448 k-points) on 4 vCPUs (AMD EPYC), summing to 18 s.", "Our DFT code, r²SCAN relaxation (10 atoms, 100 k-points, 6 steps): 7 s on 4 vCPUs (AMD EPYC).", "Our DFT code, r²SCAN single point with band energies, 3 runs (10 atoms, 100 k-points): from 6 s (bands at 38 k-points) to 9 s (bands at 140 k-points) on 4 vCPUs (AMD EPYC), summing to 23 s.", "Our DFT code, r²SCAN+SOC single point with band energies (10 atoms, 81 k-points, bands at 13 k-points): 9 s on 4 vCPUs (AMD EPYC).", "Together these used 4.8 vCPU-minutes."]}}